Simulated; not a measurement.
{"formula": "Mg3InSn2", "space_group": "Cmmm", "property": "orbital make-up of the electronic states", "method": {"name": "r²SCAN, with Löwdin's projections of the states", "program": "our DFT code", "known_error": "In our tests on 61 crystals, our DFT code and VASP agreed within 0.05 eV on a centre and 1 point on a share nine times in ten, but another choice of orbitals often changes a share by 10 to 60% of itself, and typically moves a centre by 0.1 eV, or by 0.3 for an early metal's d and 0.7 for a metal's p."}, "notes": ["Our DFT code projects the states on free atoms' orbitals, made orthogonal by Löwdin's method, and our own script averages over energy, so counts and shares are approximate.", "A shell's centre is the mean energy of the middle 80% of its filled states, over all its element's atoms, and its marks are the means around their 10% and 90% points. Its count includes its share of the bonds, so a formally empty shell has one too.", "Energies are from the Fermi level, and states are counted down to −17 eV. A shell may have gaps between its marks, so its centre is a mean and needn't be a level. Weight in a distant band can pull a mark far out, and the centre too.", "Densities of states are of both spins, and are converged to about 5%, except beside narrow peaks and in dips. Those at the Fermi level are averaged over about 0.1 eV, so beside a steep edge they take in its tail.", "The rest of the states lies in shells that aren't named, such as most elements' outer s, or in no orbital, as between the atoms. Most metals' empty p shells aren't projected on, so their neighbours' counts and shares take in part of that weight.", "These states are calculated without spin–orbit coupling, which would split In 5p and Sn 5p.", "The remaining notes are on the crystal's structure and ground state.", "r²SCAN puts grey tin, the reference for Sn, about 0.1 eV per atom too far below white tin, the metal (against the real difference in Mehl et al., arXiv:2010.07168). So a metal's formation energy can be about 0.1 eV too high for each Sn atom, as our fit to measured intermetallics also finds, with a wide scatter. That changes its energy above the hull only where elemental Sn is a competing phase."], "structure": {"cell": {"a": 4.66, "b": 13.923, "c": 4.286}, "sites": [["Mg", "2a", 0, 0, 0], ["Mg", "4i", 0, 0.3327, 0], ["In", "2c", 0.5, 0, 0.5], ["Sn", "4j", 0, 0.1638, 0.5]], "relaxed_in": "r²SCAN", "starting_structure": "a calculated one from the Alexandria database"}, "values": {"filled_shells": {"In 5s": {"electrons_per_atom": 1.5, "centre_eV": -5.42, "lower_mark_eV": -8.8, "upper_mark_eV": -1.4}, "In 5p": {"electrons_per_atom": 2.7, "centre_eV": -3.22, "lower_mark_eV": -7.8, "upper_mark_eV": -0.6}, "Sn 5s": {"electrons_per_atom": 1.7, "centre_eV": -7.18, "lower_mark_eV": -9.6, "upper_mark_eV": -2.2}, "Sn 5p": {"electrons_per_atom": 3.3, "centre_eV": -3.01, "lower_mark_eV": -6.5, "upper_mark_eV": -0.7}}, "states_at_the_fermi_level_per_eV_per_atom": 0.39, "mean_states_per_eV_per_atom_in_ranges_from_the_fermi_level": {"−1.5 to 0 eV": 0.37, "−0.3 to 0 eV": 0.38, "0 to 0.3 eV": 0.39, "0 to 1.5 eV": 0.41}, "shares_at_the_fermi_level_percent": {"Sn 5p": 41, "In 5p": 18, "Sn 5s": 7, "In 5s": 5, "the rest": 29}, "states_at_the_fermi_level_per_eV_per_atom_of_its_element": {"In 5s": 0.12, "In 5p": 0.42, "Sn 5s": 0.077, "Sn 5p": 0.48}}, "ground_state": {"method": "r²SCAN", "program": "our DFT code", "energy_above_hull_meV_per_atom": 93, "magnetic_order": "none"}, "notes_on_the_results": {"notes": ["Within 1.5 eV of the Fermi level the density of states, per eV and atom and averaged over about 0.1 eV, is highest (0.45) at +1.20 eV. Within 1.5 eV of the Fermi level it is lowest (0.35) at the lower end of that range."]}, "run_times": {"this_property": ["Our DFT code, r²SCAN single point with density of states (6 atoms, 8×8×8 k-mesh, 15×15×15 k-mesh for the density of states): 22 s on 16 vCPUs (AMD EPYC)."]}}